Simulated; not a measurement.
{"formula": "K2NpI4Cl2", "space_group": "C2/m", "property": "band gap", "method": {"name": "HSE06, without phonons or spin–orbit coupling", "program": "dft", "known_error": "We have no test on such magnets, and in our tests on four magnetic dioxides of actinides HSE06 missed the measured gap by 0.3 eV on average."}, "notes": ["Whether the gap is direct is judged in the zone of the magnetic cell, which is twice as large as the crystal's primitive cell and folds its bands.", "Spin–orbit coupling, which is left out, splits a partly filled f shell, and may change this gap markedly.", "The remaining notes are on the crystal's structure and ground state.", "A partly filled 5f shell has several states in r²SCAN, and a calculation can end in one that is up to 0.1 eV per atom above the lowest, with another gap and another ranking of the magnetic orders.", "The ground state's moments on neptunium are the spins alone, without the orbital moments that spin–orbit coupling brings. The real moments on neptunium, and their order, may be quite different, or they may vanish.", "r²SCAN puts the filled 5f levels of neptunium too high and the empty ones too low, so the real gap may be much wider than r²SCAN's, as it was by 1.5 to 2 eV in our tests of three dioxides.", "r²SCAN+rVV10 can choose the wrong magnetic order, or give one to a crystal that really has none."], "caution": "Some of these results are doubtful; see the notes after them.", "values": {"band_gap_eV": 2.24, "gap_type": "indirect", "least_direct_gap_eV": 2.35, "band_gap_with_spin_orbit_eV": null}, "structure": {"cell": {"a": 13.081, "b": 8.238, "c": 8.15, "beta": 128.54}, "sites": [["K", "4i", 0.2505, 0, 0.7854], ["Np", "2a", 0, 0, 0], ["I", "8j", 0.0423, 0.2564, 0.2974], ["Cl", "4i", 0.2448, 0, 0.1698]], "relaxed_in": "r²SCAN+rVV10", "starting_structure": "a calculated one from the Alexandria database"}, "ground_state": {"method": "r²SCAN+rVV10", "program": "dft", "energy_above_hull_meV_per_atom": 37, "band_gap_eV": 1.39, "band_gap_with_spin_orbit_eV": 1.3, "magnetic_order": "antiferromagnetic"}, "notes_on_the_results": {"notes": ["HSE06's state is the lower of two that were found with the d or f orbitals filled differently, by 14 meV per atom.", "HSE06 with spin–orbit coupling isn't set up here for magnets. The change that the coupling makes in r²SCAN+rVV10 would leave a gap of 2.15 eV, but what it does to this partly filled shell there needn't hold in HSE06.", "The remaining notes are on the crystal's structure and ground state.", "The crystal's relaxation moved far from the starting structure."]}, "run_times": {"this_property": ["HSE06 single point with band energies, 2 runs (18 atoms, 15 k-points, bands at 6 k-points, spin-polarised): 13 min each on 32 vCPUs (Intel Xeon).", "PBEsol+U single point, 2 runs (18 atoms, 4 k-points, spin-polarised): 35 to 39 s each on 4 vCPUs (Intel Xeon).", "PBEsol+U search for the lowest filling of the orbitals (18 atoms, 4 k-points, spin-polarised, light settings): 6.0 min on 4 vCPUs (Intel Xeon).", "Together these used 14 vCPU-hours."]}}